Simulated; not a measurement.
{"formula": "Nd2O2(CN2)", "space_group": "P-3m1", "property": "Seebeck coefficient against doping and temperature", "of": {"carriers": "electrons"}, "method": {"name": "Boltzmann equation at a constant relaxation time, on HSE06's bands without spin–orbit coupling, as our own script fitted them to its levels and r²SCAN's", "program": "Our DFT code and BoltzTraP2 26.3.1", "known_error": "In our only tests with gaps over 1 eV in r²SCAN, on three oxides and TiCoSb, whose gaps reach 2.2 eV, it fell short of all 14 measured coefficients, typically by a third. Those tests were with spin–orbit coupling. Our checks add no k-points between the lines that a note describes, so a value can occasionally be off by several times what they show, above all where many bands cross near an edge, as in a supercell."}, "notes": ["Each mass is that of one parabolic band with as many electrons and the same conductivity or Seebeck coefficient.", "The values without an axis are for grains of all orientations side by side.", "While one sign of carrier conducts, the coefficient depends on how the relaxation time changes with energy, and not on its length. The second set of values has scattering in proportion to the density of states, which in doped crystals missed measurements by more, nearly always falling short, and sometimes had the wrong sign.", "Doping only moves the Fermi level in the static crystal's bands, which is crude at 10²¹ per cm³. Phonon drag and polarons are left out, and whether the crystal can be so doped or so heated isn't calculated.", "The remaining notes are on the crystal's structure and ground state.", "Nd is calculated as trivalent, with its 4f electrons held in the core, so their moment and levels are left out. Its PAW file is pslibrary's, regenerated with an added f projector that was set by agreement with VASP.", "The gap in r²SCAN is usually too narrow, but the 4f levels that are left out, above all Pr's and Tb's, can really lie inside a wide gap, and make the real one narrower still."], "caution": "Some of these results are doubtful; see the notes after them.", "structure": {"cell": {"a": 3.904, "c": 8.341}, "sites": [["Nd", "2d", "1/3", "2/3", 0.3193], ["C", "1a", 0, 0, 0], ["O", "2d", "1/3", "2/3", 0.6034], ["N", "2c", 0, 0, 0.1473]], "relaxed_in": "r²SCAN", "starting_structure": "a calculated one from the Materials Project"}, "values": {"net_doping_per_cm3": [1e+18, 1e+19, 1e+20, 1e+21], "seebeck_coefficient_microvolt_per_K": {"300 K": [-494, -301, -155, -71], "600 K": [-649, -453, -270, -119], "900 K": [-720, -523, -329, -151]}, "seebeck_coefficient_with_scattering_by_density_of_states_microvolt_per_K": {"300 K": [-418, -224, -55, -41], "600 K": [-528, -331, -148, -59], "900 K": [-607, -410, -220, -84]}, "seebeck_coefficient_by_axis_microvolt_per_K": {"a": {"300 K": [-500, -307, -163, -75], "600 K": [-660, -463, -279, -123], "900 K": [-728, -530, -335, -154]}, "c": {"300 K": [-471, -276, -115, -19], "600 K": [-583, -386, -200, -61], "900 K": [-656, -459, -266, -114]}}, "conductivity_over_relaxation_time_1e18_per_ohm_m_s": {"300 K": [0.032, 0.32, 2.9, 23], "600 K": [0.026, 0.26, 2.5, 21], "900 K": [0.022, 0.22, 2.2, 19]}, "conductivity_over_relaxation_time_by_axis_1e18_per_ohm_m_s": {"a": {"300 K": [0.038, 0.38, 3.6, 32], "600 K": [0.034, 0.34, 3.3, 30], "900 K": [0.03, 0.3, 3.0, 27]}, "c": {"300 K": [0.019, 0.19, 1.5, 4.8], "600 K": [0.011, 0.11, 0.93, 4.2], "900 K": [0.0068, 0.067, 0.62, 3.7]}}, "fermi_level_above_the_conduction_band_bottom_eV": {"300 K": [-0.08, -0.02, 0.07, 0.2], "600 K": [-0.24, -0.12, 0.01, 0.19], "900 K": [-0.43, -0.25, -0.06, 0.16]}, "conductivity_mass_in_electron_masses": {"300 K": [0.88, 0.89, 0.96, 1.2], "600 K": [1.1, 1.1, 1.1, 1.3], "900 K": [1.3, 1.3, 1.3, 1.5]}, "seebeck_mass_in_electron_masses": {"300 K": [1.0, 1.0, 1.4, 2.5], "600 K": [1.7, 1.7, 1.9, 2.2], "900 K": [1.9, 1.9, 2.0, 2.1]}, "highest_power_factor_over_relaxation_time_1e10_W_per_m_K2_s": {"300 K": 13, "600 K": 31, "900 K": 44}, "doping_at_that_power_factor_per_cm3": {"300 K": 6e+20, "600 K": 7e+20, "900 K": 8e+20}, "seebeck_coefficient_at_that_power_factor_microvolt_per_K": {"300 K": -98, "600 K": -143, "900 K": -165}, "with_a_coefficient_of_at_least_100_microvolt_per_K": {"highest_power_factor_over_relaxation_time_1e10_W_per_m_K2_s": {"300 K": 13}, "doping_at_that_power_factor_per_cm3": {"300 K": 5e+20}, "seebeck_coefficient_at_that_power_factor_microvolt_per_K": {"300 K": -101}}, "gap_of_these_bands_eV": 4.97}, "ground_state": {"method": "r²SCAN", "program": "our DFT code", "energy_above_hull_meV_per_atom": 0, "magnetic_order_without_4f_moments": "none"}, "notes_on_the_results": {"notes": ["The bands are r²SCAN's, corrected by a fit to HSE06's own levels at 60 k-points. Near the edges the fit misses a point that is left out of it by about 1 meV, on average.", "The bands have a gap of 4.97 eV, against a gap of 4.13 eV in r²SCAN. The 4f electrons of Nd are held in the core. That leaves out their moments, which would scatter the carriers, and their levels, which may lie in the gap and trap them.", "Within 0.3 eV of their bottom, the conduction bands have minima at Γ (one valley) and at K (2 valleys, 0.11 eV higher). Valleys with a barrier of under 15 meV between them count as one. Where two bands cross, the interpolation can make the crossing look like a valley.", "These bands leave out spin–orbit coupling, which our DFT code can't give with the PAW files that we made to hold 4f in the core. It would change the coefficient wherever it splits or moves a band's edge. In VASP's r²SCAN, the bands have a gap of 4.11 eV with it, and a gap of 4.14 eV without.", "The sums count the calculated bands' states within 1.2 eV of the band edges, with BoltzTraP2's limit on the Fermi function's argument (fd._FD_XMAX) set to 60. For the second set, our script finds the mean squared velocity at each energy in bins of 0.005 meV, on up to eight randomly shifted k-meshes.", "BoltzTraP2 interpolated the bands from 933 k-points that symmetry leaves distinct, and misses further points near the edges by about 1 meV. The crystal's lattice planes lie up to 8.3 Å apart, so each k-point near a band edge was put on a line of 16 across the zone, at right angles to those planes. As a check, the sums were repeated with lines of half as many, and with a Fourier series that is smoother from one line to the next, each time with other random shifts. That changes the given tables of Seebeck coefficients and conductivities by 1% or less, with a coefficient's size taken as at least 86 μV/K and at most 500.", "The highest power factor is sought among the dopings of 10¹⁷ to 10²¹ per cm³ that give the coefficient the carriers' own sign, and leave the Fermi level within 0.5 eV of the gap. At 300 K its coefficient is under 100 μV/K in size, so the carriers' own conduction of heat would leave a poor thermoelectric.", "The remaining notes are on the crystal's structure and ground state.", "An estimate puts this formula's other structure higher. It rests on a stored DFT result in VASP's r²SCAN, shifted by a fit to the scale of our DFT code's r²SCAN. Only the shift depends on a structure that a learned potential relaxed."]}, "run_times": {"this_property": ["Our DFT code, r²SCAN single point with band energies, 4 runs (7 atoms, 108 k-points): from 4 s (bands at 11 k-points) to 10 s (bands at 153 k-points) on 4 vCPUs (Intel Xeon), summing to 26 s.", "Gaussian-process model of a hybrid's correction to the bands, 3 runs: 1 s each on 4 vCPUs (AMD EPYC), summing to 3 s.", "Our DFT code, HSE06 single point with band energies, 2 runs (7 atoms, 75 k-points, light settings): 98 s (bands at 20 k-points) and 2.0 min (bands at 28 k-points) on 16 vCPUs (AMD EPYC).", "Our DFT code, r²SCAN single point with band energies, 4 runs (7 atoms, 108 k-points): from 6 s (bands at 198 k-points) to 8 s (bands at 199 k-points) on 16 vCPUs (Intel Xeon), summing to 27 s.", "BoltzTraP2, band interpolation and Boltzmann transport, 3 runs (7 atoms, 5 bands): from 26 s to 33 s (both of those: 933 irreducible k-points) on 4 vCPUs (Intel Xeon), summing to 87 s.", "BoltzTraP2, band interpolation and search for valleys (7 atoms, 5 bands, 146 irreducible k-points): 4 s on 4 vCPUs (Intel Xeon).", "Together these used 73 vCPU-minutes."]}}